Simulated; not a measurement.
{"formula": "MgVP4O12", "space_group": "C2/c", "property": "electric field gradients and quadrupole couplings", "method": {"name": "r²SCAN+U (U = 1 eV on V)", "program": "dft", "known_error": "In our tests on 74 crystals, none a known magnet or with a U, 83 quadrupole couplings lay typically 10% from the measured ones, but small ones can be far off, and in four salts with nearly degenerate d orbitals Fe's Mössbauer splittings were mostly 1.6 to 3 times too large."}, "notes": ["The gradients are for atoms at rest. Vzz is the tensor's principal value of largest size. A coupling is the size of eQVzz/h, for the isotope's tabulated quadrupole moment Q (Stone, IAEA, INDC(NDS)-0833, 2021). A site's number counts its element's sites in the structure's order.", "The gradients are those of the magnetic state, whose order, uneven filling of the orbitals or slight distortion can give a site a gradient or an asymmetry that the structure's symmetry forbids. Where it makes a site's atoms differ, the largest is given. An NQR line leaves out the hyperfine field of that order, which would split it.", "The remaining notes are on the crystal's structure and ground state.", "In our tests on oxides, the gap in r²SCAN with a U missed measured ones by 0.5 eV on average, and was about as often too wide as too narrow.", "r²SCAN+U can choose the wrong magnetic order, or give one to a crystal that really has none."], "caution": "The crystal's structure or ground state is in some doubt; see the notes after the results.", "structure": {"cell": {"a": 11.82, "b": 8.289, "c": 10.165, "beta": 119.17}, "sites": [["Mg", "4e", 0, 0.5489, 0.25], ["V", "4c", 0.25, 0.25, 0], ["P", "8f", 0.01, 0.2397, 0.479], ["P", "8f", 0.1967, 0.0105, 0.6933], ["O", "8f", 0.0279, 0.379, 0.4021], ["O", "8f", 0.0443, 0.2641, 0.9152], ["O", "8f", 0.0757, 0.1067, 0.1439], ["O", "8f", 0.1454, 0.1483, 0.5671], ["O", "8f", 0.1995, 0.423, 0.8236], ["O", "8f", 0.2309, 0.0759, 0.8424]], "relaxed_in": "r²SCAN+U (U = 1 eV on V)", "starting_structure": "a calculated one from the Materials Project"}, "values": {"sites": {"Mg": {"Vzz_1e21_V_per_m2": 0.58, "asymmetry": 0.05, "isotope": "25Mg", "quadrupole_coupling_size_MHz": 2.77, "highest_NQR_line_MHz": 0.831}, "V": {"Vzz_1e21_V_per_m2": -2.28, "asymmetry": 0.68, "Vzz_axis": "towards a neighbouring O", "isotope": "51V", "quadrupole_coupling_size_MHz": 2.87, "highest_NQR_line_MHz": 0.585}, "P1": {"Vzz_1e21_V_per_m2": -7.4, "asymmetry": 0.61}, "P2": {"Vzz_1e21_V_per_m2": -7.0, "asymmetry": 0.68}, "O1": {"Vzz_1e21_V_per_m2": 9.03, "asymmetry": 0.12, "isotope": "17O", "quadrupole_coupling_size_MHz": 5.59, "highest_NQR_line_MHz": 1.67}, "O2": {"Vzz_1e21_V_per_m2": 8.84, "asymmetry": 0.46, "isotope": "17O", "quadrupole_coupling_size_MHz": 5.47, "highest_NQR_line_MHz": 1.58}, "O3": {"Vzz_1e21_V_per_m2": 14.4, "asymmetry": 0.18, "isotope": "17O", "quadrupole_coupling_size_MHz": 8.91, "highest_NQR_line_MHz": 2.66}, "O4": {"Vzz_1e21_V_per_m2": 13.6, "asymmetry": 0.38, "isotope": "17O", "quadrupole_coupling_size_MHz": 8.41, "highest_NQR_line_MHz": 2.45}, "O5": {"Vzz_1e21_V_per_m2": 9.08, "asymmetry": 0.43, "isotope": "17O", "quadrupole_coupling_size_MHz": 5.62, "highest_NQR_line_MHz": 1.63}, "O6": {"Vzz_1e21_V_per_m2": 9.13, "asymmetry": 0.09, "isotope": "17O", "quadrupole_coupling_size_MHz": 5.65, "highest_NQR_line_MHz": 1.69}}}, "ground_state": {"method": "r²SCAN+U", "program": "dft", "energy_above_hull_meV_per_atom": 8, "magnetic_order": "ferromagnetic", "kind_of_order_is_decided_in_this_method": false}, "notes_on_the_results": {"notes": ["By Löwdin's projections, V's d orbitals hold 3.53 electrons, and dxy + dx²−y² − (dxz + dyz)/2 − dz² is −0.02, with z along the axis of Vzz. These counts move charge from anions to cations, so they compare only between sites with like neighbours, and to about 0.03 electron. A positive imbalance makes Vzz more positive, but uneven p orbitals, which aren't counted, often outweigh it.", "The remaining notes are on the crystal's structure and ground state.", "The magnetic order is undecided, since the lowest states are too close to rank with confidence."]}, "run_times": {"this_property": ["r²SCAN+U single point with electric field gradients (36 atoms, 120 k-points, spin-polarised): 49 s on 16 vCPUs (AMD EPYC).", "r²SCAN+U single point (36 atoms, 120 k-points, spin-polarised): 69 s on 16 vCPUs (AMD EPYC).", "Together these used 31 vCPU-minutes."]}}